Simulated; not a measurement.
{"film": "amorphous In–Sn–Zn oxide (In:Sn:Zn = 1:1:1)", "atoms_in_a_cell": {"In": 20, "Sn": 20, "Zn": 20, "O": 90}, "method": "Plane-wave PAW calculations in our DFT code, on periodic amorphous cells of 52 to 72 metal atoms, which a learned potential quenched and r²SCAN relaxed. The other methods are single points there, and the nuclei are at rest. DD-PBE0 has 1/ε∞ of exact exchange, and HISS is a double range-separated hybrid. DD-RSH-CAM has Thomas and Fermi's range here, counting any filled outer d shells, which isn't fitted to ε(q) as the published method's is. In the gaps that share is 0.256 and that range 1.28 Å⁻¹, while for ε∞ DD-PBE0's share is 1.11 over r²SCAN's ε∞ of the cell. The structures are from the one k-point (¼, ¼, ¼), and the levels and masses from a 2×2×2 mesh that includes Γ. Permittivities are by perturbation theory, with the field on a shifted 2×2×2 mesh in r²SCAN, and at that one k-point in DD-PBE0, which lowered a hybrid's ε∞ by 1% in a cell of InGaZnO₄. The middle of the smooth cutoff is at 540 eV, or 510 in the hybrids and 570 in TASK, and the ageing's trials were at 330.", "film's_making": "The film is modelled by 6 cubic and periodic cells of 150 atoms, with no surface and no hydrogen of their own. They're fully oxidised (In at +3, Sn at +4, Zn at +2), so no cation dopes them, and they have no carriers. A learned potential cooled each from a melt, at 30 K/ps from 1,900 to 700 K, at no pressure. Its cations began mixed at random, and cells so small can't show whether they would separate. 1 more of this film's cells was dropped for beginning to crystallise. r²SCAN relaxed the cells to zero pressure, though a cube keeps a shear stress, mostly of 1 to 2 GPa, and aged them: it put a vacancy (neutral, and +2) or a proton at each O, or a hydride beside each metal atom, relaxed, undid that and relaxed again, and kept forms that were over 0.04 eV lower with no O–O or metal–metal bond. A wider search can still find lower ones. A sputtered or ALD film isn't made so, and its structure may differ.", "definitions": "The gap is from the highest filled level to the lowest empty one. The former is a localised tail state, so it isn't a Tauc gap. An edge's zero is the electrostatic potential within 0.5 Å of the O nuclei, less the free atom's, as a mean. It depends on the PAW datasets, so only changes between films in one method mean anything. Those aren't band offsets, since the zero moves with O's neighbours, as a core level does. The mass is the mean of three at the conduction band's minimum, with no carriers. The ions' part is harmonic and at fixed strain, and one soft mode can raise it greatly, so a film's is its cells' median. A metal atom is bonded to each O within 2.65 Å for In, 2.6 Å for Sn and 2.5 Å for Zn. The number of atoms that a state is spread over is the inverse of the sum of their shares' squares. Bragg strength is the mean of the three largest |⟨exp(ik·r)⟩|², and crystal-like atoms are counted by Steinhardt's q₆, each for the more ordered of the cations and the anions. A cell that passed 0.35 or 25% was dropped.", "known_errors": "The following tests are of the same methods in amorphous In–Ga–Zn oxides, and not in this film. In one cell of InGaZnO₄, Γ alone gave gaps within 0.05 eV (1.1%) of this mesh's in r²SCAN, TASK, HSE06, PBE0, DD-RSH-CAM and G₀W₀, and finer meshes raised r²SCAN's ε∞ by 0.4%. G₀W₀'s gap there, at Γ, was 21% wider from HSE06 than from r²SCAN. Before any ageing, eight cells of InGaZnO₄ that were three times as large had mean gaps at Γ 11 ± 4% narrower in r²SCAN and 7 ± 2% in HSE06 than eight of 168 atoms (with standard errors). So the gap isn't converged in size, probably since a larger cell holds a deeper tail state. In r²SCAN those cells were 1.3 ± 0.8% denser, and their mean bonds 0.1 to 0.2% longer. For ten cells drawn at random across the films, r²SCAN in VASP (at 600 eV, with its own PAW datasets) gave gaps at Γ 1.2 to 2.7% narrower than our DFT code's, and pressures of 0.8 to 1.1 GPa, which our DFT code's stiffnesses turn into 0.8 to 1.2% more volume. With harder datasets, at 750 eV and Γ alone, one of them had −0.6 GPa.", "lab_check": "Measured amorphous oxides with Sn, Si or Mg were compared with the nearest of our films, or with a mean of two. Films with W, Al, Hf or any other added cation weren't checked, nor were any masses, edges or permittivities. Four densities, of In–Si and In–Sn oxides, were 7.2% off in r²SCAN (root mean square), and their changes by 60% of the measured ones, which misses our bars of 5 and 50%. In–Si's three were 5 to 9% too high and In–Sn's 4% too low, but they were measured in different ways. With no bar set, ours were 16 and 21% denser than an ALD Sn–Zn oxide and SnO₂ from solution. The peaks of nine In–O, Sn–O and Zn–O bond lengths were 0.8% off (root mean square), within our bar of 2%. Against six measured gaps of oxides with Sn or Mg, HSE06's were 17 to 45% too narrow (31% on average), which misses our bar of 15%, r²SCAN's 63% and TASK's 36%, while DD-RSH-CAM's were on average 18% too wide. HISS's and DD-PBE0's were 12 and 15% off, either way (root mean squares). No method gave the changes from film to film better than guessing none, though the papers' ways of reading a gap differ by about as much as their films do. A measured gap is an extrapolated onset, which leaves out the tail states that set these.", "cell": 6, "structure_in_r²SCAN": {"cube's_side_Å": 12.3879, "positions_Å": ["In 5.538 9.659 10.849", "In 8.051 11.096 2.071", "In 11.166 10.168 11.909", "In 2.885 5.052 9.274", "In 0.546 5.974 3.450", "In 0.308 11.679 7.116", "In 9.690 11.183 8.521", "In 8.011 3.579 6.091", "In 3.220 2.877 2.935", "In 9.111 2.235 3.298", "In 2.628 1.899 8.924", "In 7.445 1.970 0.430", "In 1.598 3.786 6.228", "In 3.250 6.936 4.929", "In 11.669 0.681 10.393", "In 0.075 8.400 5.507", "In 10.735 6.888 0.149", "In 8.729 2.456 9.432", "In 3.075 11.861 2.510", "In 0.573 0.984 4.023", "Sn 10.528 11.434 4.738", "Sn 10.844 0.277 1.753", "Sn 8.321 8.331 10.409", "Sn 1.489 1.390 0.162", "Sn 1.489 4.793 0.387", "Sn 6.295 7.131 5.444", "Sn 2.561 10.366 12.104", "Sn 11.212 5.407 6.295", "Sn 6.237 0.308 9.009", "Sn 1.252 8.307 1.702", "Sn 4.848 3.959 6.137", "Sn 7.415 7.425 1.264", "Sn 6.040 1.270 3.723", "Sn 11.125 7.653 8.677", "Sn 5.820 3.844 9.161", "Sn 9.193 5.742 3.228", "Sn 3.602 10.725 8.394", "Sn 4.489 3.733 12.256", "Sn 3.248 0.742 5.939", "Sn 10.367 3.469 12.266", "Zn 12.044 4.701 9.857", "Zn 5.119 7.471 8.353", "Zn 1.910 7.300 10.750", "Zn 7.806 5.171 11.079", "Zn 10.972 1.899 6.956", "Zn 8.081 9.021 4.290", "Zn 2.823 10.157 4.976", "Zn 5.120 9.314 2.063", "Zn 6.916 9.649 7.452", "Zn 8.159 11.527 11.230", "Zn 8.013 0.487 6.408", "Zn 4.236 6.281 2.001", "Zn 4.911 6.712 11.373", "Zn 6.264 4.347 3.173", "Zn 5.546 10.892 4.922", "Zn 11.931 3.570 2.297", "Zn 8.251 6.071 7.919", "Zn 5.122 0.012 12.387", "Zn 10.718 8.918 2.558", "Zn 0.612 9.743 9.524", "O 2.646 3.037 0.336", "O 11.879 3.474 6.250", "O 3.926 3.324 10.095", "O 5.048 7.038 3.740", "O 9.336 11.455 6.367", "O 9.293 5.078 6.682", "O 5.427 1.998 12.335", "O 6.694 11.800 7.328", "O 7.305 12.297 0.496", "O 9.518 7.368 1.906", "O 11.297 1.986 3.060", "O 10.290 4.542 1.692", "O 4.619 10.318 0.395", "O 0.337 6.331 1.104", "O 6.302 3.062 7.259", "O 7.143 2.470 2.434", "O 7.433 5.606 2.143", "O 12.377 8.096 3.393", "O 11.332 0.339 8.345", "O 2.111 2.286 4.738", "O 3.608 2.532 6.942", "O 2.183 12.007 4.516", "O 1.660 10.444 8.120", "O 9.369 0.142 3.264", "O 9.085 2.142 7.361", "O 11.993 10.372 5.669", "O 1.294 5.252 10.804", "O 1.724 0.815 7.276", "O 1.576 3.759 8.362", "O 7.702 1.718 4.965", "O 10.312 8.427 11.096", "O 10.683 2.577 10.377", "O 9.934 10.983 1.069", "O 1.899 10.247 1.683", "O 12.079 0.446 0.173", "O 4.176 10.260 3.487", "O 0.780 5.858 5.571", "O 4.145 0.297 8.777", "O 1.399 4.251 2.511", "O 6.393 5.051 5.349", "O 1.284 1.393 10.515", "O 7.148 9.134 2.313", "O 8.288 6.802 11.936", "O 6.973 7.348 7.366", "O 9.642 9.891 3.760", "O 11.615 0.611 5.608", "O 2.438 6.995 2.790", "O 8.411 3.394 11.632", "O 4.548 7.378 6.457", "O 8.734 4.037 4.133", "O 8.130 7.094 4.431", "O 0.486 7.823 9.622", "O 3.627 6.906 9.828", "O 1.688 1.262 2.191", "O 3.230 4.862 5.351", "O 5.069 0.457 5.250", "O 11.020 7.487 6.608", "O 4.675 5.041 8.021", "O 3.427 10.050 10.331", "O 9.285 7.069 9.175", "O 6.671 11.754 3.453", "O 2.965 12.348 0.155", "O 10.219 11.535 10.683", "O 10.959 5.699 4.189", "O 11.246 9.695 8.524", "O 7.755 4.545 9.194", "O 11.796 8.764 0.938", "O 5.800 4.855 11.133", "O 8.311 0.298 9.479", "O 5.425 7.464 0.823", "O 5.219 9.569 8.538", "O 2.259 8.316 12.333", "O 11.603 5.662 8.313", "O 6.613 9.323 5.485", "O 2.077 8.536 5.455", "O 8.195 9.760 8.954", "O 9.644 1.806 0.971", "O 5.060 3.045 4.273", "O 0.721 10.658 11.209", "O 3.748 11.091 6.436", "O 11.905 11.674 3.150", "O 0.037 3.227 0.318", "O 4.639 4.251 1.924", "O 3.396 5.555 0.085", "O 7.602 9.636 11.768", "O 10.761 5.204 11.315", "O 6.267 7.736 10.239", "O 5.965 11.700 10.683", "O 4.407 1.091 2.494", "O 6.570 2.121 9.787"], "greatest_shear_stress_from_being_held_cubic_GPa": 1.5}, "network_in_r²SCAN": {"percent_of_atoms_by_their_number_of_bonds": {"In": {"5": 35, "6": 65}, "Sn": {"5": 20, "6": 80}, "Zn": {"3": 5, "4": 55, "5": 35, "6": 5}, "O": {"3": 48, "4": 52}}, "bonds'_quartiles_Å": {"In–O": [2.116, 2.168, 2.248], "Sn–O": [2.025, 2.068, 2.116], "Zn–O": [1.953, 2.018, 2.105]}, "percent_of_linked_polyhedra_that_share": {"a corner": 72, "an edge": 27, "a face": 1}, "radius_of_a_cell's_widest_void_to_the_nuclei_Å": 2.7, "Bragg_strength": 0.19, "percent_of_crystal-like_atoms": 3, "mean_Bader_charges_e": {"In": 1.95, "Sn": 2.53, "Zn": 1.33, "O": -1.29}}, "edge_states_in_HSE06": {"highest_filled": {"atoms_that_it_is_spread_over": 7, "percent_on": {"In": 3, "Sn": 1, "Zn": 12, "O": 85}}, "lowest_empty": {"atoms_that_it_is_spread_over": 137, "percent_on": {"In": 19, "Sn": 16, "Zn": 12, "O": 53}}}, "warnings_on_these_values": ["permittivities: soft_polar_mode", "DD-PBE0's ε∞: coarse_field_mesh"], "values": {"gap, in eV": {"r²SCAN": 0.93, "TASK": 1.76, "HSE06": 1.97, "HISS": 2.87, "DD-PBE0": 2.72, "DD-RSH-CAM": 3.5}, "valence edge against a reference at the O atoms, in eV": {"r²SCAN": -9.93, "TASK": -10.38, "HSE06": -10.71, "HISS": -11.68, "DD-PBE0": -11.16, "DD-RSH-CAM": -11.94}, "conduction edge against a reference at the O atoms, in eV": {"r²SCAN": -9.0, "TASK": -8.62, "HSE06": -8.73, "HISS": -8.82, "DD-PBE0": -8.44, "DD-RSH-CAM": -8.44}, "electron's effective mass, in m₀": {"r²SCAN": 0.212, "TASK": 0.263, "HSE06": 0.235}, "optical permittivity ε∞": {"r²SCAN": 4.32, "DD-PBE0": 3.88}, "ions' part of the static permittivity": {"r²SCAN": 10.5}, "density, in g/cm³": {"r²SCAN": 6.48}, "mean In–O bond, in Å": {"r²SCAN": 2.19}, "mean Sn–O bond, in Å": {"r²SCAN": 2.078}, "mean Zn–O bond, in Å": {"r²SCAN": 2.043}, "mean number of bonds of In": {"r²SCAN": 5.65}, "mean number of bonds of Sn": {"r²SCAN": 5.8}, "mean number of bonds of Zn": {"r²SCAN": 4.4}, "mean number of bonds of O": {"r²SCAN": 3.52}}, "ageing_in_r²SCAN": {"trials": 330, "distinct_lower_forms_found,_summed_over_their_rounds": 0, "lower_forms_taken": 0, "each_cell's_fall_in_energy_eV": [0.0], "like_trials_afterwards_at_random_sites": 24, "falls_of_over_0.04_eV_in_those": []}, "note_on_the_runs": "A run of the ageing, or of its test, holds up to about 50 relaxations, of which only the longest gives the steps and atoms below. A figure in a warning there is one run's.", "run_times": ["anneals by molecular dynamics, and relaxations with a learned potential, and not DFT, 3 runs (150 atoms): 143 to 735 s each on one shared H100.", "r²SCAN relaxation of the atoms and the volume, in our DFT code (150 atoms): 87 s on 16 vCPUs (Intel Xeon).", "rough r²SCAN relaxations that age the cell, in our DFT code, 110 runs (149 to 151 atoms): 201 to 1,532 s each on 8 vCPUs (AMD EPYC, Intel Xeon).", "permittivities by perturbation theory, in r²SCAN and then DD-PBE0, in our DFT code (150 atoms): 93 s on one H100.", "single points in r²SCAN, TASK, HSE06, HISS, DD-PBE0, DD-RSH-CAM, with the search for lower states, in our DFT code (150 atoms): 173 s on one H100.", "effective masses by perturbation theory, in r²SCAN, TASK and HSE06, in our DFT code (150 atoms): 21 s on one H100.", "r²SCAN relaxations that test the cell's ageing, in our DFT code (149 atoms): 1,773 s on 16 vCPUs (Intel Xeon)."]}